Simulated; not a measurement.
{"formula": "Y5Mg", "space_group": "C2/m", "property": "relaxed structure and formation energy", "method": {"name": "r²SCAN", "program": "dft", "known_error": "On alloys and other crystals with few anions or none in our tests, it missed measured formation enthalpies by 0.05 eV per atom and volumes by 1.5% on average. Its competing phases and elements may have used any of our builds. Put on one zero, their energies agreed within 0.13 meV per atom in nine of ten, but about one magnetic run in fifty ended in another state."}, "notes": ["A learned potential took the relaxation's first steps, and DFT finished it. No distortion of lower symmetry was looked for, except any that an order of spins or orbitals brings, so the crystal may be unstable against one.", "The hull is built from a list of measured and predicted phases of these elements, in the same method. Most of those were relaxed by a learned potential and then loosely by DFT, which in a few left the potential's cell as it was.", "In our tests the cohesive energies of 22 transition metals missed by 0.4 eV per atom on average, and a compound carries its elements' errors in proportion.", "The states at the Fermi level are averaged over about 0.1 eV.", "A label such as Y1 counts that element's sites, in the structure's order.", "The formation energy is relative to hcp Y (ferromagnetic in r²SCAN, unlike the real metal; the moments lower that metal by about 40 meV per Y atom) and hcp Mg."], "caution": "Some of these results are doubtful; see the notes after them.", "structure": {"cell": {"a": 11.993, "b": 5.474, "c": 6.869, "beta": 123.13}, "sites": [["Y", "2a", 0, 0, 0], ["Y", "4i", 0.3056, 0, 0.6622], ["Y", "4i", 0.3531, 0, 0.1972], ["Mg", "2c", 0, 0, 0.5]], "relaxed_in": "r²SCAN", "before_relaxation": {"source": "a calculated one from the Alexandria database", "space_group": "C2/m", "cell": {"a": 11.941, "b": 5.451, "c": 6.816, "beta": 123.23}, "sites": [["Y", "2a", 0, 0, 0], ["Y", "4i", 0.306, 0, 0.6645], ["Y", "4i", 0.353, 0, 0.2009], ["Mg", "2c", 0, 0, 0.5]]}}, "values": {"formation_energy_eV_per_atom": 0.029, "energy_above_hull_meV_per_atom": 66, "cohesive_energy_eV_per_atom": 3.69, "band_gap_eV": 0.0, "states_at_fermi_level_per_eV_per_atom": 1.37, "unenhanced_sommerfeld_coefficient_mJ_per_K2_per_mol_of_atoms": 3.23, "density_g_per_cm3": 4.12, "volume_Å3_per_atom": 31.47, "magnetic_order": "antiferromagnetic", "kind_of_order_is_decided_in_this_method": true, "net_moment_μB_per_formula_unit": 0.0, "dimensions_of_bonding": 3, "is_polar": false, "nearest_neighbours_Å": {"Y–Mg": 3.19}, "neighbours": {"Y1": "2 Mg at 3.43 Å and 12 Y at 3.52 to 3.99 Å", "Y2": "1 Mg at 3.19 Å and 10 Y at 3.31 to 3.99 Å", "Y3": "2 Mg at 3.30 Å and 11 Y at 3.40 to 3.88 Å", "Mg": "8 Y (2 at 3.19, 4 at 3.30 and 2 at 3.43 Å) [cube]"}, "lowest_mixture_of_other_formulas": [{"formula": "Y", "share_of_atoms": 0.667}, {"formula": "YMg", "space_group": "Pm-3m", "share_of_atoms": 0.333, "formation_energy_eV_per_atom": -0.112, "structure_is_from": "the Materials Project"}], "energy_above_that_mixture_meV_per_atom": 66}, "notes_on_the_results": {"notes": ["Another structure of this formula, one from Alexandria in space group P4/mmm, lies 32 meV per atom below the crystal. That structure has a formation energy of −0.003 eV per atom and 31.7 Å³ per atom, and is listed with 6 atoms in its primitive cell. On its own mesh of k-points, that structure's gap is zero in r²SCAN.", "Only some starts reach its moments, and DFT often gives such a metal moments that the real one lacks, so this one's may not be real."]}, "run_times": {"relaxation_and_ground_state": ["The learned potential PET-MAD, first guess at the structure, which DFT may not use (6 atoms): 17 s on 4 vCPUs (Intel Xeon).", "r²SCAN single point, 16 runs (6 atoms): from 11 s (192 k-points, light settings) to 1.8 min (180 k-points, spin-polarised, light settings) on 4 vCPUs (Intel Xeon), summing to 11 min.", "r²SCAN single point, 6 runs (spin-polarised): from 21 s (12 atoms, 90 k-points, light settings) to 75 s (12 atoms, 98 k-points, light settings) on 16 vCPUs (Intel Xeon), summing to 5.0 min.", "r²SCAN relaxation, 3 runs: from 17 s (6 atoms, 216 k-points, 5 steps) to 91 s (12 atoms, 240 k-points, spin-polarised, 5 steps) on 16 vCPUs (Intel Xeon), summing to 2.8 min.", "r²SCAN single point with band energies (6 atoms, 480 k-points, bands at 320 k-points, spin-polarised): 86 s on 16 vCPUs (Intel Xeon).", "Together these used 3.2 vCPU-hours."]}}